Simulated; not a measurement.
{"formula": "TaV3Ga2C2", "space_group": "P3m1", "property": "magnetic moments under pressure", "method": {"name": "r²SCAN, from cells of slightly less and more volume with the shape and atoms relaxed, at 0 K", "program": "dft", "known_error": "In our tests of r²SCAN on three strongly magnetic metals, the net moment's fall with pressure was within 12% of the measured one in two of them, but three times too small in YFe₂, and in 29 crystals whose d ln m/d ln V was 1 or more, another meta-GGA found no magnetic order in half, and typically differed by a factor of two in the rest."}, "notes": ["The values leave out spin–orbit coupling."], "caution": "The crystal's structure or ground state is in some doubt; see the notes after the results.", "values": {"log_moment_slope_with_log_volume": null, "hydrostatic_bulk_modulus_GPa": 191}, "structure": {"cell": {"a": 2.979, "c": 12.955}, "sites": [["Ta", "1a", 0, 0, 0], ["V", "1a", 0, 0, 0.3316], ["V", "1b", "1/3", "2/3", 0.4969], ["V", "1b", "1/3", "2/3", 0.8177], ["Ga", "1a", 0, 0, 0.6572], ["Ga", "1b", "1/3", "2/3", 0.1724], ["C", "1c", "2/3", "1/3", 0.4143], ["C", "1c", "2/3", "1/3", 0.8985]], "relaxed_in": "r²SCAN", "starting_structure": "a calculated one, made by putting other elements into a structure from the Materials Project or the Crystallography Open Database and relaxing it with the learned potential PET-OMat"}, "ground_state": {"method": "r²SCAN", "program": "dft", "energy_above_hull_meV_per_atom": 19, "magnetic_order": "ferromagnetic", "kind_of_order_is_decided_in_this_method": false}, "notes_on_the_results": {"notes": ["With 2% less and more volume (steps of 0.02 in ln V), and the shape and atoms relaxed, in the same magnetic order, the pressure changes by +4.00 and −3.63 GPa, which is a bulk modulus of 191 GPa. Each 1% of volume changes a by 0.34% and c by 0.31%.", "The moments are too weak for a slope, at 0.045 μB per atom. From the squeezed cell to the stretched one, the integral of the spin density's size is 0.035, 0.045 and 0.056 μB per atom.", "The remaining notes are on the crystal's structure and ground state.", "The magnetic order is undecided, since the lowest states are too close to rank with confidence. DFT often gives a metal weak moments that the real one lacks, so this one's may not be real."]}, "run_times": {"this_property": ["r²SCAN relaxation in a fixed cell, 5 runs (8 atoms, 972 k-points, spin-polarised): from 24 s (2 steps) to 37 s (4 steps) on 16 vCPUs (AMD EPYC), summing to 2.5 min."]}}